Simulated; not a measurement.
{"molecule": "(CH2SiH3)2", "what": "The cross section and rate for the ionisation of 1,4-disilabutane by electrons, with its polarisability, in the gas", "formula": "C2H10Si2", "smiles": "[SiH3]CC[SiH3]", "about": "Each species is calculated as one molecule in vacuum, in its lowest form found. Molecules are chosen to fill series, and some have never been made.", "series": ["The ions of carbosilanes, in the gas"], "method": {"structure": "The lowest form found of the neutral, a singlet, from starts that the learned potential OrbMol-v2 proposed. It was relaxed in ωB97X-D3(BJ), in PySCF.", "cross_section": "The binary-encounter-Bethe (BEB) model of Kim and Rudd (Phys. Rev. A 50, 3954), a formula with no fitted constant, on the binding and kinetic energies of Hartree–Fock orbitals from PySCF 2.15.1. Those are in def2-TZVP. The level with the largest share (98%) of the orbital that ωB97X-D3(BJ)'s ion lacks is moved to ωB97M-V's vertical ionisation energy, as is any that lies above that, and the others keep Hartree–Fock's energies, which are often too deep. The rates depend strongly on those levels, so they're rougher than the peak. It's the total over all the ions that a collision gives, but leaves out excitation followed by autoionisation. Orbitals of like energies are listed together. Atoms beyond Ne have that basis uncontracted, and SBKJC core potentials, after Huo and Kim (Chem. Phys. Lett. 319, 576). Ionisation from those cores is left out.", "on_G₀W₀'s_levels": "The same sum, on ωB97X-D3(BJ)'s orbitals in that basis, with their binding energies from PySCF's G₀W₀ (density-fitted, by analytic continuation), and with no level moved. Each estimates a band of the photoelectron spectrum, without spin–orbit coupling, though beyond about 20 eV a real band often breaks up into satellites. Levels that DFT puts deeper than 40 eV only keep DFT's energies, and are marked so. A level's make-up is Löwdin's, in the free atoms' orbitals.", "dipole_and_polarisability": "ωB97M-V without its VV10 term, in PySCF, with all electrons in x2c-TZVPPall and diffuse functions. The polarisability is the electronic part alone, from the dipole in small static fields."}, "checks_against_measurements": ["On 13 measured peak cross sections of main-group molecules (etchants, CO2 and halides of Si, Ga, Ge and Sn), BEB on Hartree–Fock's levels is off by a mean of 1.54 Å² (20.6%), and it misses the limits that were set beforehand (20% in values, 50% in their differences, and 85% of those with the right sign). Its mean signed error is -9.8%, and its largest is 3.71 Å². Its differences between related molecules are 38% off, and 10 of the 11 that are clearly not zero have the right sign. On those 13, BEB on G₀W₀'s levels is off by 22.7%, and misses the limits too. On 7 more (alcohols, oxides of nitrogen and C2H2), which are too few to judge, the two are off by 12.5% and 20.6%, or 16.1% and 19.5% with a rough value for SiMe4.", "The rates, and the cross sections away from the peak, aren't checked.", "On 240 measured photoelectron bands up to 20 eV, of 50 small closed-shell molecules with no metal (matched in order), G₀W₀ is off by a mean of 0.24 eV (1.6%) and at most 1.0 eV, which passes the limit of 3% that was set beforehand. On 58 measured first bands of closed shells, many with heavy atoms, G₀W₀ is off by a mean of 0.15 eV (1.3%) and at most 0.5 eV, which passes the limit of 3% that was set beforehand. Radicals' aren't checked.", "On 16 measured polarisabilities (of hydrides, halides, three metallocenes and OsO4), ωB97M-V is off by a mean of 0.31 Å³ (3.6%), which passes the limit of 6% that was set beforehand, as do its trends. Its mean signed error is -2.2%, and its largest is 0.93 Å³. Its differences between related molecules are 11% off, and 23 of the 23 that are clearly not zero have the right sign."], "vertical_ionisation_energy_eV": {"ωB97M-V": 10.11, "PBE0-D3(BJ)": 9.88, "r²SCAN-D4": 9.75, "B2GP-PLYP-D3(BJ)": 10.04, "CCSD(T)": 10.2}, "Hartree–Fock_orbitals_[binding_eV,kinetic_eV,electrons]": [[10.9, 27.0, 2, "moved to the ionisation energy"], [12.8, 16.3, 4], [12.8, 18.4, 4], [14.0, 23.8, 2], [14.2, 21.4, 2], [14.6, 27.1, 2], [16.9, 22.5, 2], [18.9, 11.8, 2], [19.3, 13.6, 2], [23.2, 29.6, 2], [28.0, 32.6, 2], [305.4, 435.9, 4]], "BEB_cross_section_Å²": {"12 eV": 0.273, "15 eV": 1.7, "20 eV": 5.06, "30 eV": 9.84, "50 eV": 13.2, "70 eV": 13.6, "100 eV": 12.9, "200 eV": 9.81, "500 eV": 5.55, "1000 eV": 3.31}, "its_peak": {"eV": 66, "Å²": 13.7}, "BEB_rate_coefficient_for_Maxwellian_electrons_m³_per_s": {"kT = 2 eV": {"value": 2.5e-16, "with_the_methods'_highest_and_lowest_ionisation_energies": [2.4e-16, 2.8e-16]}, "kT = 3 eV": {"value": 2.4e-15, "with_the_methods'_highest_and_lowest_ionisation_energies": [2.3e-15, 2.5e-15]}, "kT = 5 eV": {"value": 1.7e-14, "with_the_methods'_highest_and_lowest_ionisation_energies": [1.7e-14, 1.8e-14]}, "kT = 10 eV": {"value": 9.6e-14, "with_the_methods'_highest_and_lowest_ionisation_energies": [9.5e-14, 9.8e-14]}}, "on_G₀W₀'s_levels": {"G₀W₀_levels_[binding_eV,kinetic_eV,electrons,make-up]": [[10.4, 27.2, 2, "54% C 2p, 24% Si 3p"], [12.3, 16.6, 4, "58% H 1s, 32% Si 3p"], [12.3, 19.1, 4, "58% H 1s, 26% Si 3p"], [13.3, 21.6, 2, "41% C 2p, 26% Si 3p"], [13.3, 23.5, 2, "44% H 1s, 40% C 2p"], [13.7, 27.3, 2, "63% C 2p, 24% H 1s"], [15.8, 22.7, 2, "62% C 2p, 30% H 1s"], [17.5, 12.1, 2, "43% Si 3s, 42% H 1s"], [17.9, 14.7, 2, "37% H 1s, 30% Si 3s"], [20.7, 29.2, 2, "35% C 2s, 29% H 1s"], [24.3, 33.0, 2, "59% C 2s, 23% H 1s"], [279.6, 435.5, 4, "99% C 1s", "DFT's"]], "BEB_cross_section_Å²": {"12 eV": 0.211, "15 eV": 2.11, "20 eV": 5.87, "30 eV": 11.0, "50 eV": 14.4, "70 eV": 14.8, "100 eV": 13.9, "200 eV": 10.5, "500 eV": 5.9, "1000 eV": 3.51}, "its_peak": {"eV": 64, "Å²": 14.8}, "BEB_rate_coefficient_for_Maxwellian_electrons_m³_per_s": {"kT = 2 eV": 2.8e-16, "kT = 3 eV": 2.7e-15, "kT = 5 eV": 2e-14, "kT = 10 eV": 1.1e-13}, "agreement": "Its first level, at 10.42 eV, is 3% above ωB97M-V's vertical ionisation energy. Its peak is 8% above that on Hartree–Fock's levels, and its rate at kT = 3 eV is 16% above theirs."}, "in_ωB97M-V": {"dipole_moment_D": 0.0, "mean_polarisability_Å³": 12.4}, "atoms_in_ωB97X-D3(BJ)_Å": "Si 0.000 0.000 0.000; C -1.762 -0.250 -0.590; C -2.790 -0.134 0.553; Si -4.552 -0.384 -0.037; H 0.142 1.348 0.615; H 0.338 -1.020 1.031; H 0.970 -0.117 -1.123; H -1.978 0.491 -1.379; H -1.834 -1.238 -1.076; H -2.574 -0.875 1.343; H -2.718 0.854 1.039; H -5.522 -0.268 1.085; H -4.889 0.636 -1.068; H -4.692 -1.732 -0.653", "run_times": ["ωB97X-D3(BJ) relaxations of a neutral species, with its vibrations, and its single points in four functionals and with spin–orbit coupling, and its ions at that structure, its Hartree–Fock orbitals and its dipole in small fields, in PySCF (14 atoms): 372 s on 4 vCPUs (AMD EPYC).", "ωB97X-D3(BJ) single points of a neutral and its cation, with the neutral's Hartree–Fock orbitals and G0W0 levels, in PySCF (14 atoms): 43 s on 4 vCPUs (AMD EPYC)."]}